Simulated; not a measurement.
{"formula": "LaSb3Te6", "space_group": "P2_1/m", "property": "point defect", "of": {"defect": "La on Sb's site", "site": ["Sb", "2e", 0.9508, 0.25, 0.6917]}, "method": {"name": "r²SCAN+rVV10 supercell at one k-point, searched from several starting structures in PBEsol, corrected for its size, and set against HSE06's band edges", "program": "VASP 6.6.1, with our DFT code for the band edges and the permittivity, and pydefect 0.10.1 for the correction"}, "notes": ["Charges from +2 to −2 were calculated, in a supercell of 60 atoms whose images lie 12.9 Å apart. There, at one mean-value k-point, away from Γ, VASP relaxed 17 defect structures with PBEsol, and then, with r²SCAN+rVV10, the best at each charge that the defect held. A relaxation stops, often at its first step in the second functional, once it is predicted to gain under 4 meV more in the first or 8 meV in the second, and that gain is counted. One that runs out of steps may have up to 50 meV left. The size correction (after Kumagai and Oba) uses a static permittivity of 23 to 55 by axis. Of three sites it is on the one that is lowest at a charge of 0, by 0.08 and 0.19 eV in PBEsol. Its other charges were started only there, and on another site its levels may differ.", "Where La has a partly filled d or f shell, its levels are less sure, since r²SCAN misplaces such a shell.", "An electron that might trap itself beside it wasn't sought. Only the nearest neighbours are listed, so longer bonds may be left out.", "The remaining notes are on the crystal's structure and ground state.", "Without spin–orbit coupling, a narrow gap in r²SCAN+rVV10 of a compound of Sb, Te, Hg or Tl can be too wide as well as too narrow.", "With spin–orbit coupling a gap in r²SCAN+rVV10 is usually too narrow, so it needn't be nearer the real one than the gap without."], "caution": "Some of these results are doubtful; see the notes after them.", "structure": {"cell": {"a": 13.04, "b": 4.298, "c": 13.028, "beta": 109.71}, "sites": [["La", "2e", 0.1941, 0.25, 0.0425], ["Sb", "2e", 0.3466, 0.25, 0.4537], ["Sb", "2e", 0.6073, 0.25, 0.1432], ["Sb", "2e", 0.9508, 0.25, 0.6917], ["Te", "2e", 0.1286, 0.25, 0.476], ["Te", "2e", 0.2346, 0.25, 0.798], ["Te", "2e", 0.5659, 0.25, 0.3867], ["Te", "2e", 0.6013, 0.25, 0.9208], ["Te", "2e", 0.756, 0.25, 0.7456], ["Te", "2e", 0.9743, 0.25, 0.1141]], "relaxed_in": "r²SCAN+rVV10", "starting_structure": "a guess, made by putting other elements into a known structure and scaling its cell"}, "values": {"host_band_gap_eV": 0.83, "stable_charges": [0], "transition_levels": [], "formation_energy_with_fermi_level_at_valence_band_top_eV": {"0": 0.44}, "formation_energy_with_fermi_level_in_mid_gap_eV": 0.44, "growth_for_these_energies": {"favours_the_defect": "most", "chemical_potentials_from_elements_at_0_K_eV": {"La": -4.52, "Sb": -0.02}, "in_equilibrium_with": ["the phases into which the crystal would decompose, in its place", "solid LaTe₂ from the Materials Project", "solid Sb₈Te₉", "solid Sb₂Te₃ from the Materials Project"]}}, "ground_state": {"method": "r²SCAN+rVV10", "program": "our DFT code", "energy_above_hull_meV_per_atom": 33, "magnetic_order": "none"}, "notes_on_the_results": {"notes": ["Aligned by the mean electrostatic potential, HSE06's valence-band top lies 0.13 eV below r²SCAN+rVV10's, and its conduction-band bottom 0.11 eV above r²SCAN+rVV10's, whose gap is 0.59 eV with the supercell's settings. These values leave out spin–orbit coupling, which narrows the ground state's gap by 0.18 eV. Unless it is said below, a deep level stays put while those edges move, so its depth changes by that edge's shift.", "The defect is neutral at every Fermi level, with no level in the gap.", "At a charge of 0, it has 7 Te at 3.20 to 3.67 Å, where Sb had 5 Te at 2.86 to 3.21 Å, and lies 0.5 Å off the site.", "These energies put the crystal 33 meV per atom above its competing phases of other formulas, so it is taken as level with them, which narrows the chemical potentials' range or fixes them.", "The remaining notes are on the crystal's structure and ground state.", "The ground state's band edges weren't searched for again with spin–orbit coupling, so its gap with that may be too wide."], "on_the_method": {"known_error": "This sort of defect wasn't checked systematically, but donors' levels deeper than 0.1 eV were 0.4 eV from measured ones on average, and anion vacancies' 0.6 eV; formation energies were 0.5 eV off for Schottky and Frenkel pairs, nearly all in halides, and a like calculation of neutral oxygen vacancies was 0.8 eV off."}}, "run_times": {"this_property": ["Our DFT code, r²SCAN single point (20 atoms, 18 k-points): 24 s on 4 vCPUs (AMD EPYC).", "Our DFT code, r²SCAN single point (20 atoms, 56 k-points): 14 s on 16 vCPUs (AMD EPYC).", "Our DFT code, r²SCAN single point with band energies, 5 runs (20 atoms): from 13 s (36 k-points, bands at 4 k-points) to 44 s (40 k-points, bands at 86 k-points) on 16 vCPUs, summing to 2.1 min.", "Our DFT code, HSE06 single point with band energies (20 atoms, 18 k-points, bands at 3 k-points): 3.8 min on 32 vCPUs (Intel Xeon).", "Our DFT code, r²SCAN DFPT Γ-point phonons, permittivity and Born charges with their ground state (20 atoms, 56 k-points, 312-point k-mesh for the density and further k-points of its own for the field's response): 5.5 min on 32 vCPUs (AMD EPYC).", "pydefect, finite-size charge corrections, 12 runs: 2 to 3 s each on 4 vCPUs (AMD EPYC), summing to 25 s.", "Its runs, timed or not, include those on the perfect crystal, and any on an element, but not those behind its hull of competing phases."]}}